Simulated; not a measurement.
{"formula": "Ca4SmO(BO3)3", "space_group": "Cm", "property": "lattice thermal conductivity", "of": {"temperature_K": 300}, "method": {"name": "harmonic phonons by finite displacements in r²SCAN", "program": "Our DFT code for the forces and phonopy 4.13 for the interpolation, with our own scripts for the force constants and sums", "known_error": "In our tests of r²SCAN, 11 of 136 crystals with a measured structure had an imaginary mode, and in 7 crystals whose lowest mode was at 20i to 73i cm⁻¹, VASP's lay within 9 cm⁻¹ of it."}, "notes": ["Wavevectors q are in the reciprocal axes of the conventional cell.", "Our tests of these vibrations against measurement had no crystal with a partly filled 4f shell in the core.", "The remaining notes are on the crystal's structure and ground state.", "Sm is calculated as trivalent, with its 4f electrons held in the core, so their moment and levels are left out. Its PAW file is pslibrary's, regenerated with an added f projector that was set by agreement with VASP.", "Sm's empty 4f level may really lie below the conduction band, and narrow the gap.", "The gap in r²SCAN is usually too narrow, unless a real 4f level lies inside it."], "caution": "Some of these results are doubtful; see the notes after them.", "structure": {"cell": {"a": 8.093, "b": 15.981, "c": 3.574, "beta": 101.35}, "sites": [["Ca", "4b", 0, 0.1129, 0], ["Ca", "4b", 0.1242, 0.3176, 0.331], ["Sm", "2a", 0.3578, 0, 0.6705], ["B", "2a", 0.7355, 0, 0.3736], ["B", "4b", 0.3106, 0.1944, 0.7558], ["O", "2a", 0.1822, 0, 0.0901], ["O", "2a", 0.5618, 0, 0.2762], ["O", "4b", 0.1543, 0.1708, 0.5578], ["O", "4b", 0.3215, 0.4252, 0.4222], ["O", "4b", 0.3273, 0.269, 0.9502], ["O", "4b", 0.4496, 0.1437, 0.7547]], "relaxed_in": "r²SCAN", "starting_structure": "a measured one from the Crystallography Open Database"}, "values": {"conductivity_W_per_m_K": null}, "ground_state": {"method": "r²SCAN", "program": "our DFT code", "energy_above_hull_meV_per_atom": 0, "magnetic_order_without_4f_moments": "none"}, "notes_on_the_results": {"notes": ["No conductivity was calculated, since the Boltzmann equation needs every phonon to be real.", "There are imaginary modes at 1 of the 7 wavevectors that were calculated. The lowest calculated mode is 26i cm⁻¹ at q = (1/3, 1, 0). It has 46% of its kinetic energy on O, 30% on Ca and 19% on Sm. O moves furthest. So the crystal would distort at 0 K, unless zero-point motion prevents it. Heat can make such a structure stable, which harmonic phonons can't show."]}, "run_times": {"this_property": ["Our DFT code, r²SCAN single point (18 atoms, 80 k-points): 21 s on 4 vCPUs (AMD EPYC).", "Our DFT code, r²SCAN single point, 253 runs: from 8 s (18 atoms, 80 k-points) to 27 s (36 atoms, 40 k-points) on 16 vCPUs (AMD EPYC), summing to 72 min.", "Our DFT code, r²SCAN DFPT permittivity and Born charges with their ground state (18 atoms, 48 k-points): 3.5 min on 4 vCPUs (AMD EPYC).", "phonopy, phonon spectrum and thermal properties from given force constants (18 atoms): 8 s on 4 vCPUs (AMD EPYC).", "Our DFT code, r²SCAN single point, 24 runs: from 20 s (18 atoms, 63 k-points) to 3.6 min (54 atoms, 21 k-points) on 4 vCPUs, summing to 39 min.", "Our DFT code, r²SCAN single point, 35 runs (54 atoms, 21 k-points): 16 to 40 s each on 16 vCPUs, summing to 13 min.", "phonopy, phonon density of states from given force constants (18 atoms): 4 s on 4 vCPUs (AMD EPYC).", "Together these used 25 vCPU-hours."]}}